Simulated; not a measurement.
{"material": "amorphous SiO₂/largely crystalline HfO₂ with an oxide layer of Ra, at 3.6×10¹⁴ cations/cm²", "family": "thinner and thicker dipole layers between amorphous silica and largely crystalline hafnia", "design": {"dopant": "Ra", "codopant": null, "share": 50, "cations": 4}, "added_cations_1e14_per_cm2": {"Ra": 3.63}, "method": "Learned potentials made this structure. NEP89 quenched the two films, and PET-MAD relaxed them, and then, with every mass set to 25 u, melted the middle of the stack at 5000 K, held it at 3200 K for 4.5 ps, cooled it to 1400 K in 9 ps and then to 100 K, and relaxed it. r²SCAN at 500 eV (PAW, Γ point, dipole correction) then relaxed it for up to 12 steps, towards 0.12 eV/Å. Atoms tagged 0 stayed where the potentials put them, and those tagged 2 moved as one body. The undoped stacks' and crystalline oxides' values were calculated beforehand in the DFT code, with the same PAW files. A threshold shift is the vacuum step of a blank, which is the same stack with a layer of HfO₂, less this stack's. The blank's layer has as many cations as this one. What HSE06 adds to the blank is taken from a blank with eight. No cell was tested for whether bonds still join the silica to the hafnia.", "check_against_measurements": "At this dose the method failed its check. With La, Al and Y, mean shifts from the blank were 0.165 V off, where predicting no shift gives 0.166, though the three came out in the measured order. From the stack with no layer, which wasn't the check's zero, they were 0.05 V off. The measured values were interpolated or scaled from other doses, and the other elements and quantities are unchecked at this one. No measured shift was compared for Ra.", "limits": "There is no silicon channel, gate metal or fixed charge, and the layer was put at the interface by hand. The potentials have no explicit long-range electrostatics. PET-MAD's energies favour large dipoles more than r²SCAN's do, so it probably exaggerates differences between layers. The slab's free faces can set its gap. The melt's height is fixed by an assumed volume for each oxide, which the added thickness mostly repeats.", "note": "This is one small glass. Its step scatters from glass to glass by 0.6 to 1.2 V, depending on the layer, so only the mean of many is a prediction. A state's shares are as the DFT code divides it among the atoms, and another division would give other shares.", "zero_of_the_shifts": "The blank only adds HfO₂ to HfO₂, which should shift nothing, yet its vacuum step lies 0.21 ± 0.05 V from that of the stack with no layer, for an unknown cause. So the zero of these shifts is unsure by about that much, and those from the blank were mostly more negative than the measured ones.", "threshold_shift_of_all_cells_V": {"mean": -0.875, "standard_error": 0.082, "cells": 128, "mean_from_the_stack_with_no_layer": -0.662}, "r2SCAN": {"vacuum_step_hafnia_less_silica_eV": -1.355, "slab_gap_eV": 4.171, "highest_filled_state_shares": {"O": 0.91, "Si": 0.01, "Hf": 0.03, "Ra": 0.05}, "lowest_empty_state_shares": {"O": 0.41, "Si": 0.0, "Hf": 0.58, "Ra": 0.0}, "threshold_shift_V": -0.243, "largest_force_left_eV_per_angstrom": 0.112, "dopants": {"Ra": {"effective_coordination_number": 6.49, "oxygen_bond_angstrom": 2.841, "share_of_its_oxygens_on_Si": 0.3, "share_of_its_oxygens_on_Hf": 0.78}}, "Si_O_Si_bridges": 45, "oxygens_on_one_Si": 6, "O_O_bonds": 0}, "structure_from_the_learned_potentials": {"cell_angstrom": [10.5, 10.5, 29.0], "elements": "O O Si O O Si O Si Si O O O Si O O O O O O O O O O Si O O O O O Si Si O Si Si O O O O Si O O O O Si Si O Si Si Si O O Si Si O Si O O O Si O O O Si O Si O O Si O O O Si O O Hf O O O Hf O Hf O O O O O O Hf O O Hf O O O O O Hf O Hf O Hf O Hf O Hf Hf O Hf Hf Hf O Hf O O Hf O O Hf O Hf O Hf O O O O O O O O Hf Hf O Hf O O O O Hf O Hf O O O Ra O O O O Ra Ra Ra", "tags": "10111001000001111011110001100110010111100010001010000010110100100001101012122121121112211211112112221122221222212121212211221221111211122221121211111111", "positions_angstrom": [[7.264, 8.194, 11.983], [4.267, 9.809, 9.082], [3.97, 1.57, 11.411], [4.001, 3.109, 11.945], [0.654, 10.16, 12.758], [1.011, 0.326, 7.035], [6.202, 9.382, 7.162], [9.782, 0.184, 12.062], [4.406, 6.244, 7.504], [1.91, 1.123, 5.934], [3.037, 5.492, 7.894], [6.726, 3.792, 5.474], [10.164, 8.204, 6.922], [1.061, 6.328, 10.322], [2.51, 2.752, 14.063], [6.326, 9.955, 13.701], [10.152, 4.115, 10.802], [7.624, 4.59, 7.892], [2.226, 9.405, 10.781], [3.378, 0.507, 12.528], [5.534, 1.418, 10.903], [2.999, 1.31, 10.158], [8.337, 10.475, 8.152], [10.288, 6.881, 9.464], [7.386, 8.302, 9.201], [1.942, 3.93, 9.64], [9.075, 9.719, 10.962], [5.408, 3.419, 7.756], [9.9, 5.67, 8.458], [2.209, 9.814, 12.358], [6.578, 8.31, 13.455], [10.489, 1.35, 7.74], [3.357, 1.663, 6.46], [1.149, 4.762, 10.756], [8.288, 2.269, 6.821], [1.852, 4.628, 12.197], [6.305, 2.133, 13.107], [8.68, 0.528, 13.223], [8.164, 8.375, 10.671], [9.252, 4.658, 5.97], [2.946, 2.609, 7.741], [0.332, 9.541, 6.309], [5.191, 7.544, 13.322], [2.288, 4.052, 8.07], [7.985, 3.82, 6.502], [8.599, 2.178, 9.456], [9.337, 2.742, 10.788], [4.647, 9.438, 7.541], [2.813, 10.311, 9.564], [0.233, 6.815, 6.287], [1.908, 10.267, 8.259], [6.268, 4.406, 8.745], [8.918, 1.454, 8.059], [4.84, 5.424, 6.138], [7.178, 0.868, 13.813], [10.433, 8.205, 8.536], [2.652, 8.703, 13.402], [6.28, 3.832, 10.285], [7.622, 9.087, 7.816], [9.171, 7.119, 10.6], [4.16, 0.255, 6.688], [5.475, 5.844, 8.712], [3.021, 3.856, 13.053], [4.175, 7.852, 7.294], [10.364, 5.351, 6.926], [8.543, 8.26, 6.763], [1.026, 4.237, 7.069], [6.48, 2.651, 11.448], [8.06, 2.901, 11.755], [4.233, 2.712, 5.544], [10.272, 1.55, 11.342], [5.255, 3.833, 6.159], [8.46, 5.12, 16.425], [6.704, 0.771, 23.465], [4.278, 2.578, 18.714], [6.708, 4.27, 23.475], [1.453, 0.769, 23.466], [4.695, 9.586, 18.131], [2.749, 9.511, 23.097], [1.63, 9.314, 17.448], [7.923, 7.194, 16.638], [9.474, 2.518, 21.706], [10.409, 2.857, 17.812], [7.995, 0.499, 19.121], [8.046, 4.103, 19.478], [9.146, 7.77, 23.518], [6.752, 6.017, 21.514], [1.686, 6.217, 19.441], [3.943, 2.629, 16.785], [6.749, 9.52, 21.508], [3.481, 7.087, 14.214], [0.405, 0.637, 19.851], [3.794, 5.052, 13.881], [0.556, 7.843, 19.797], [6.754, 2.527, 21.512], [1.634, 6.63, 15.026], [9.419, 4.695, 18.148], [1.501, 6.015, 21.514], [2.751, 2.514, 23.1], [6.705, 7.772, 23.467], [6.407, 9.642, 19.213], [0.43, 5.955, 17.782], [8.001, 9.517, 23.092], [4.221, 9.513, 21.706], [0.087, 0.768, 21.992], [8.002, 2.516, 23.096], [2.69, 3.832, 18.989], [8.002, 6.017, 23.099], [2.75, 6.012, 23.101], [0.086, 7.767, 21.993], [3.894, 7.764, 23.524], [4.378, 7.592, 17.923], [3.899, 4.263, 23.526], [9.706, 8.043, 16.372], [5.335, 7.765, 21.996], [0.312, 4.418, 19.897], [4.224, 6.015, 21.713], [7.218, 2.256, 19.52], [1.453, 7.764, 23.469], [0.09, 4.268, 21.996], [5.414, 4.148, 19.845], [1.934, 9.624, 19.417], [9.146, 0.765, 23.517], [9.473, 9.519, 21.7], [2.755, 6.407, 17.655], [3.894, 0.759, 23.519], [1.504, 2.524, 21.512], [5.891, 6.216, 17.552], [8.369, 6.494, 18.629], [5.5, 0.998, 19.869], [6.69, 5.781, 19.406], [5.34, 4.267, 22.0], [2.771, 1.143, 19.041], [1.177, 2.502, 19.397], [3.074, 7.882, 19.592], [4.226, 2.517, 21.712], [1.5, 9.515, 21.51], [9.149, 4.266, 23.52], [5.335, 0.765, 21.994], [7.246, 8.874, 17.555], [1.093, 7.519, 16.65], [1.457, 4.267, 23.474], [4.042, 7.923, 15.918], [9.474, 6.017, 21.71], [4.056, 0.218, 15.618], [5.779, 7.681, 19.772], [7.272, 1.306, 15.343], [6.258, 2.553, 17.872], [7.366, 7.685, 14.735], [9.23, 0.215, 16.809], [6.217, 3.854, 15.524], [1.851, 4.022, 16.102]]}, "structure_after_r2SCAN": {"cell_angstrom": [10.5, 10.5, 29.0], "elements": "O O Si O O Si O Si Si O O O Si O O O O O O O O O O Si O O O O O Si Si O Si Si O O O O Si O O O O Si Si O Si Si Si O O Si Si O Si O O O Si O O O Si O Si O O Si O O O Si O O Hf O O O Hf O Hf O O O O O O Hf O O Hf O O O O O Hf O Hf O Hf O Hf O Hf Hf O Hf Hf Hf O Hf O O Hf O O Hf O Hf O Hf O O O O O O O O Hf Hf O Hf O O O O Hf O Hf O O O Ra O O O O Ra Ra Ra", "tags": "10111001000001111011110001100110010111100010001010000010110100100001101012122121121112211211112112221122221222212121212211221221111211122221121211111111", "positions_angstrom": [[7.198, 8.135, 11.96], [4.267, 9.809, 9.082], [3.916, 1.61, 11.396], [3.933, 3.138, 11.956], [0.565, 10.163, 12.711], [1.011, 0.326, 7.035], [6.202, 9.382, 7.162], [9.682, 0.212, 12.072], [4.406, 6.244, 7.504], [1.91, 1.123, 5.934], [3.037, 5.492, 7.894], [6.726, 3.792, 5.474], [10.164, 8.204, 6.922], [1.076, 6.343, 10.286], [2.312, 2.754, 13.989], [6.181, 9.995, 13.531], [10.141, 4.136, 10.796], [7.624, 4.59, 7.892], [2.195, 9.413, 10.761], [3.288, 0.547, 12.492], [5.478, 1.45, 10.878], [2.972, 1.327, 10.121], [8.337, 10.475, 8.152], [10.288, 6.881, 9.464], [7.386, 8.302, 9.201], [1.929, 3.93, 9.632], [8.982, 9.743, 10.969], [5.408, 3.419, 7.756], [9.9, 5.67, 8.458], [2.127, 9.85, 12.33], [6.376, 8.34, 13.358], [10.489, 1.35, 7.74], [3.357, 1.663, 6.46], [1.139, 4.78, 10.74], [8.288, 2.269, 6.821], [1.847, 4.715, 12.171], [6.258, 2.179, 13.076], [8.581, 0.561, 13.227], [8.128, 8.366, 10.685], [9.252, 4.658, 5.97], [2.946, 2.609, 7.741], [0.332, 9.541, 6.309], [4.975, 7.606, 13.15], [2.288, 4.052, 8.07], [7.985, 3.82, 6.502], [8.599, 2.178, 9.456], [9.308, 2.773, 10.79], [4.647, 9.438, 7.541], [2.811, 10.317, 9.564], [0.233, 6.815, 6.287], [1.908, 10.267, 8.259], [6.268, 4.406, 8.745], [8.918, 1.454, 8.059], [4.84, 5.424, 6.138], [7.057, 0.867, 13.79], [10.433, 8.205, 8.536], [2.537, 8.779, 13.416], [6.242, 3.843, 10.277], [7.622, 9.087, 7.816], [9.18, 7.142, 10.6], [4.16, 0.255, 6.688], [5.475, 5.844, 8.712], [2.934, 3.87, 13.066], [4.175, 7.852, 7.294], [10.364, 5.351, 6.926], [8.543, 8.26, 6.763], [1.026, 4.237, 7.069], [6.438, 2.662, 11.443], [8.017, 2.945, 11.722], [4.233, 2.712, 5.544], [10.208, 1.574, 11.368], [5.255, 3.833, 6.159], [8.187, 5.239, 16.386], [6.386, 0.919, 23.408], [3.959, 2.651, 18.625], [6.389, 4.419, 23.417], [1.135, 0.917, 23.408], [4.481, 9.718, 18.006], [2.43, 9.66, 23.039], [1.303, 9.417, 17.382], [7.674, 7.303, 16.584], [9.156, 2.667, 21.648], [10.124, 2.985, 17.75], [7.677, 0.666, 19.109], [7.76, 4.234, 19.42], [8.827, 7.919, 23.46], [6.434, 6.166, 21.456], [1.386, 6.378, 19.376], [3.627, 2.623, 16.732], [6.431, 9.669, 21.45], [3.334, 7.127, 14.181], [0.07, 0.778, 19.78], [3.682, 5.047, 13.948], [0.232, 7.971, 19.759], [6.435, 2.676, 21.454], [1.458, 6.723, 14.934], [9.144, 4.83, 18.095], [1.183, 6.163, 21.456], [2.433, 2.663, 23.042], [6.387, 7.92, 23.409], [6.145, 9.777, 19.145], [0.162, 6.091, 17.709], [7.682, 9.666, 23.034], [3.903, 9.662, 21.648], [-0.231, 0.917, 21.934], [7.683, 2.665, 23.038], [2.394, 3.932, 18.895], [7.683, 6.166, 23.041], [2.431, 6.161, 23.043], [-0.232, 7.916, 21.935], [3.576, 7.913, 23.466], [4.122, 7.734, 17.865], [3.581, 4.412, 23.468], [9.451, 8.118, 16.25], [5.017, 7.914, 21.938], [0.02, 4.565, 19.845], [3.905, 6.164, 21.655], [6.887, 2.414, 19.466], [1.134, 7.913, 23.411], [-0.228, 4.416, 21.938], [5.12, 4.294, 19.803], [1.609, 9.772, 19.345], [8.827, 0.914, 23.459], [9.154, 9.667, 21.642], [2.481, 6.576, 17.603], [3.575, 0.908, 23.461], [1.185, 2.673, 21.455], [5.623, 6.348, 17.508], [8.104, 6.611, 18.595], [5.182, 1.135, 19.817], [6.41, 5.91, 19.348], [5.022, 4.416, 21.942], [2.452, 1.23, 19.033], [0.876, 2.644, 19.339], [2.766, 8.068, 19.526], [3.908, 2.666, 21.654], [1.181, 9.664, 21.452], [8.831, 4.414, 23.462], [5.017, 0.914, 21.936], [7.058, 8.972, 17.562], [0.834, 7.616, 16.535], [1.138, 4.416, 23.416], [3.88, 7.993, 15.842], [9.155, 6.166, 21.652], [3.922, 0.289, 15.448], [5.477, 7.82, 19.718], [7.048, 1.254, 15.327], [5.944, 2.724, 17.832], [7.07, 7.743, 14.692], [9.073, 0.289, 16.923], [5.985, 3.873, 15.496], [1.615, 4.131, 16.037]]}, "run_times": ["melt and quench of 2 cells with the learned potential PET-MAD, 64 runs (152 atoms): 1,861 to 4,522 s each on 4 vCPUs (AMD EPYC, Intel Xeon).", "r²SCAN relaxation, 128 runs (152 atoms): 225 to 1,373 s each on 16 vCPUs (AMD EPYC, Intel Xeon).", "HSE06 single point, 4 runs (152 atoms): 377 to 443 s each on 16 vCPUs (AMD EPYC)."]}